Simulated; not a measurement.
{"material": "amorphous Sn₇Te₆₂S₃₁", "nominal_atomic_percent": {"S": 31.0, "Sn": 7.0, "Te": 62.0}, "how_its_cells_were_made": "A learned potential (a NEP) cooled 6 melts of about 100 atoms (starting temperature 1200 K) at 0.7 K/ps, under 0.3 GPa, and another, PET-MAD, annealed them. VASP, in r²SCAN+rVV10 without spin, then relaxed each glass's atoms and volume at 0 K. The melts were cooled under a load, which was chosen to bring six trial glasses near their measured densities. So fast a quench leaves more disorder than a real glass has, and the composition may really crystallise or unmix.", "cell": "Number 3 of 6. One cell's values scatter about the glass's.", "atoms_in_the_cell": {"S": 31, "Sn": 7, "Te": 62}, "structure": {"method": "A learned potential's quench, last relaxed in r²SCAN+rVV10 by our DFT code.", "cubic_cell_side_angstrom": 14.766, "positions_angstrom": {"S": [[3.75, 13.16, 8.29], [4.71, 7.59, 10.74], [4.06, 10.01, 6.3], [9.95, 5.76, 10.7], [4.19, 13.25, 0.98], [10.06, 10.08, 13.58], [8.86, 2.06, 1.8], [5.94, 13.74, 11.12], [6.03, 5.22, 14.05], [8.95, 6.96, 14.01], [3.77, 2.13, 0.6], [2.57, 10.09, 9.61], [9.39, 7.48, 5.2], [5.14, 12.83, 4.65], [11.59, 7.98, 1.13], [7.08, 4.95, 3.94], [6.13, 10.55, 9.18], [14.21, 13.31, 8.04], [2.68, 6.81, 8.0], [12.99, 7.99, 10.17], [6.23, 7.23, 7.28], [13.95, 8.83, 13.29], [4.84, 5.57, 10.55], [5.77, 2.55, 12.12], [2.58, 13.06, 11.91], [4.72, 10.47, 12.57], [5.96, 8.41, 3.36], [3.37, 9.68, 0.81], [7.74, 10.85, 5.85], [2.29, 5.22, 0.41], [14.61, 6.82, 10.33]], "Sn": [[3.97, 3.94, 13.66], [5.71, 11.89, 6.99], [4.42, 8.61, 8.39], [7.16, 8.53, 5.51], [4.33, 11.8, 10.44], [2.13, 11.39, 7.45], [3.19, 11.74, 14.09]], "Te": [[8.93, 4.21, 7.3], [0.41, 12.14, 14.73], [4.15, 0.35, 11.94], [0.73, 0.97, 7.25], [14.66, 3.61, 13.06], [8.53, 5.49, 2.13], [7.62, 10.61, 13.13], [6.94, 1.15, 2.78], [13.74, 7.59, 6.62], [9.56, 10.47, 2.8], [13.0, 3.26, 10.83], [13.72, 10.3, 7.43], [0.98, 1.25, 10.18], [13.79, 4.8, 2.08], [5.42, 3.76, 2.53], [0.53, 8.04, 2.65], [3.69, 6.35, 2.01], [11.56, 3.76, 7.75], [11.19, 14.64, 3.07], [14.6, 4.58, 5.48], [12.13, 13.49, 13.17], [13.01, 2.2, 5.61], [9.95, 0.47, 13.31], [5.18, 3.57, 8.34], [0.91, 7.35, 12.56], [12.24, 12.14, 3.72], [7.62, 8.09, 1.51], [11.43, 14.08, 6.94], [10.9, 10.41, 7.41], [0.03, 12.19, 4.95], [3.56, 3.61, 4.83], [1.65, 7.37, 5.89], [12.58, 8.19, 3.29], [7.73, 12.52, 2.55], [11.21, 7.48, 11.81], [5.54, 0.39, 0.09], [3.7, 14.71, 4.74], [8.16, 13.28, 14.68], [7.13, 14.35, 7.76], [10.73, 0.52, 9.32], [2.34, 10.22, 2.88], [0.0, 10.89, 12.27], [7.54, 2.48, 13.93], [0.8, 1.01, 13.19], [8.95, 0.04, 5.74], [12.96, 0.79, 1.15], [5.17, 7.44, 14.4], [12.15, 5.72, 0.15], [10.24, 7.76, 7.46], [11.57, 11.73, 10.98], [11.79, 4.36, 3.96], [11.06, 11.4, 0.5], [5.49, 1.84, 6.06], [10.48, 3.69, 11.91], [2.59, 4.65, 11.28], [1.4, 13.5, 2.79], [9.3, 13.03, 10.11], [7.6, 3.05, 9.49], [1.8, 3.59, 7.3], [0.39, 1.36, 2.73], [13.98, 13.82, 10.34], [7.43, 7.82, 12.4]]}}, "density": {"method": "The volume that VASP's r²SCAN+rVV10 gave after the learned potential's quench.", "known_error": "It was about 4% under the measured density in 32 chalcogenide glasses and films.", "g_per_cm3": 5.02}, "thermal_conductivity": {"method": "Calculated by the harmonic theory of Allen and Feldman, in r²SCAN+rVV10 without spin, by our plane-wave PAW DFT code. That relaxed the cell's atoms again at its volume, to 0.003 eV/Å, and found its force constants by perturbation theory, at 300 eV and Γ. They were interpolated to 4×4×4 wavevectors. The long-ranged forces of the Born charges are left out in this cell, where the filled and empty levels at that k-point, which may be a defect's, lie within 0.5 eV, and the levels there are smeared by 0.05 eV. A mode's diffusivity sums its couplings to the others by the heat flux, and we gave that sum's delta function a Gaussian's standard deviation of 0.34 meV, which is four spacings of the lower half of the modes. The modes have Bose–Einstein statistics, and the structure is frozen at every temperature. Anharmonicity, the long free paths of sound waves, any electrons' heat and a film's interfaces are left out.", "known_error": "It usually reads low, and it failed its check on changes. For about 35 chalcogenide glasses and films at room temperature, it gave a median of about 0.75 of the measured value, and 0.6 to 1.15 for eight in ten. Most bulk selenides read about 0.7, as did Ge₂Sb₂Te₅, the best-measured film, while one laboratory's films and two Te-rich glasses mostly read high. It followed the changes among bulk Ge–Ga–Se glasses, but among like tellurides it did worse than assuming none. Other temperatures are unchecked, and many such glasses soften or crystallise below 600 K.", "at_300_k_w_per_m_k": 0.145, "along_x_y_and_z_at_300_k_w_per_m_k": [0.138, 0.145, 0.153], "by_temperature_w_per_m_k": {"100 K": 0.135, "150 K": 0.141, "200 K": 0.143, "250 K": 0.145, "300 K": 0.145, "400 K": 0.146, "500 K": 0.146, "600 K": 0.146}}, "run_times": ["r²SCAN+rVV10 relaxation, perturbation theory and Allen–Feldman sums in our DFT code (100 atoms): 940 s on 16 vCPUs (AMD EPYC)."]}